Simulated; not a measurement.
{"formula": "SrRuZn2Ga", "space_group": "P4/mmm", "property": "electric field gradients and quadrupole couplings", "method": {"name": "r²SCAN", "program": "dft", "known_error": "In our tests on 74 crystals, 83 quadrupole couplings of various elements lay typically 10% from the measured ones, and within 25% four times in five, though small ones can be far off."}, "notes": ["The gradients are for atoms at rest. Vzz is the tensor's principal value of largest size. A coupling is the size of eQVzz/h, for the isotope's tabulated quadrupole moment Q (Stone, IAEA, INDC(NDS)-0833, 2021)."], "caution": "Some of these results are doubtful; see the notes after them.", "values": {"sites": {"Sr": {"Vzz_1e21_V_per_m2": -0.21, "asymmetry": 0.0, "isotope": "87Sr", "quadrupole_coupling_size_MHz": 1.54, "highest_NQR_line_MHz": 0.256}, "Ru": {"Vzz_1e21_V_per_m2": null}, "Zn": {"Vzz_1e21_V_per_m2": -11.8, "asymmetry": 0.09, "isotope": "67Zn", "quadrupole_coupling_size_MHz": 34.8, "highest_NQR_line_MHz": 10.4}, "Ga": {"Vzz_1e21_V_per_m2": -18.0, "asymmetry": 0.0, "Vzz_axis": "along c (towards a neighbouring Ru)", "isotope": "69Ga", "quadrupole_coupling_size_MHz": 74.3, "highest_NQR_line_MHz": 37.2}}}, "structure": {"cell": {"a": 4.825, "c": 4.72}, "sites": [["Sr", "1a", 0, 0, 0], ["Ru", "1d", 0.5, 0.5, 0.5], ["Zn", "2e", 0, 0.5, 0.5], ["Ga", "1c", 0.5, 0.5, 0]], "relaxed_in": "r²SCAN", "starting_structure": "a calculated one from the Alexandria database"}, "ground_state": {"method": "r²SCAN", "program": "dft", "energy_above_hull_meV_per_atom": 10, "magnetic_order": "none"}, "notes_on_the_results": {"notes": ["In 10²¹ V/m², Vzz comes out as +0.03 (asymmetry 0.00) at Ru. That isn't given as a value, since it changes much with the k-points.", "By Löwdin's projections, Ga's p orbital along the axis of Vzz holds 0.94 electrons, and the two across it 0.76 each on average. These counts move charge from anions to cations, so they compare only between sites with like neighbours, and to about 0.03 electron. In our tests an imbalance of under 0.2 electron followed the gradient poorly.", "At Sr and Zn, a coarser mesh of k-points may change the gradient by up to a quarter, or by 0.04 × 10²¹ V/m² where it is small."]}, "run_times": {"this_property": ["r²SCAN single point with electric field gradients, 2 runs (5 atoms): 17 s (1,694 k-points) and 28 s (3,456 k-points) on 4 vCPUs (AMD EPYC).", "r²SCAN single point (5 atoms, 800 k-points): 12 s on 4 vCPUs (AMD EPYC).", "Together these used 3.8 vCPU-minutes."]}}